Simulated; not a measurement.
{"formula": "Ti4AuAlC2", "space_group": "P-6m2", "property": "Bader charges", "method": {"name": "r²SCAN, with Bader's analysis of the density", "program": "our DFT code", "known_error": "In our tests on over 100 crystals, our DFT code's and VASP's mean charges of an element differed by 0.01 e in the median, and by about 0.3 e at most, in perchlorates, where our DFT code's match a calculation with all the electrons."}, "notes": ["Sites are numbered by element in the order of the structure's list, and are given only where an element's atoms differ by 0.05 e or more.", "A Bader charge is not an oxidation state: in a salt it's usually smaller, and in an alloy it also counts how the atoms share the space.", "Our own script averages the atoms' charges, and gives any maximum of the density on a bond between two like atoms of a non-metal or metalloid to those atoms.", "Electrons between the atoms, as in an electride, count as an atom's unless the density has a maximum there.", "The values leave out spin–orbit coupling."], "caution": "The crystal's structure or ground state is in some doubt; see the notes after the results.", "values": {"mean_charges_e": {"Ti": 1.51, "Au": -1.1, "Al": -0.83, "C": -2.06}, "charges_of_unlike_sites_e": {"Ti1": 1.44, "Ti2": 1.58}, "mean_basin_volumes_Å3": {"Ti": 9.7, "Au": 23.6, "Al": 22.4, "C": 13.0}}, "structure": {"cell": {"a": 3.057, "c": 13.689}, "sites": [["Ti", "2g", 0, 0, 0.3338], ["Ti", "2h", "1/3", "2/3", 0.1649], ["Au", "1a", 0, 0, 0], ["Al", "1d", "1/3", "2/3", 0.5], ["C", "2i", "2/3", "1/3", 0.2492]], "relaxed_in": "r²SCAN", "starting_structure": "a calculated one from the Open Quantum Materials Database"}, "ground_state": {"method": "r²SCAN", "program": "our DFT code", "energy_above_hull_meV_per_atom": 30, "magnetic_order": "ferromagnetic", "kind_of_order_is_decided_in_this_method": false}, "notes_on_the_results": {"notes": ["The remaining notes are on the crystal's structure and ground state.", "The magnetic order is undecided, since the lowest states are too close to rank with confidence. DFT often gives a metal weak moments that the real one lacks, so this one's may not be real."]}, "run_times": {"this_property": ["Our DFT code, r²SCAN single point with Bader charges (8 atoms, 1,024 k-points, spin-polarised): 81 s on 4 vCPUs (AMD EPYC)."]}}